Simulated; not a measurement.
{"series": "On chlorinated monoclinic HfO₂(-111), with 9.2 Cl per nm², one Hf atom takes one Br after another", "what_changes": "their number", "about": "These values are gathered from the members' own records, and the series may have further members that aren't given here. A pair of members is compared in the methods that have both. The methods disagree on it if two put it in opposite orders, each by more than any stated margin, and it's otherwise too close to tell if one is within that margin. Signs are counted likewise. A percentage is null where the mean size is within the margin. Agreement between methods doesn't show that they're right.", "quantities": [{"quantity": "the energy to take up the last ligand from its acid, in eV", "methods_and_checks": ["A model of a step in thermal atomic layer etching. Materials and reagents are varied systematically, so this pair needn't be a known or workable etch. Each value is the energy of its equation's right side less the left, so a large positive one is a very unfavourable step. What isn't in square brackets is a gas. Each gas is the one written molecule, though some would condense or form dimers, as those of Al and Ga do strongly. Plane-wave PAW DFT, with no zero-point terms. Learned potentials proposed the structures, r²SCAN+rVV10 converged them, and any other method is a single point on those. RPBE has no dispersion term, so can put a state that dispersion binds, as it does a large adsorbed molecule, far too high. This sort missed our check against the temperatures at which chlorosilanes and TiCl₄ begin to etch fluoride powders, which tests only an order. Over 17 cases, the energy of an atom's whole removal from one flat face in r²SCAN+rVV10 put 28 of 38 like pairs (74%) in the measured order, where the mark was 75% and chance gives 50%. Those cases rest on seven slabs, and no other ligand or sort of surface was tested. With two or more ligands on the atom, one search alone can miss a far lower form. "], "members": [{"member": "1", "note": "[surface] + HBr → [Hf with 1 Br] + HCl. It starts from a rebuilt surface, 0.76 eV below the prepared one in r²SCAN+rVV10, in which the Hf atom has already come out onto the surface, 3.2 Å from its site, and has 5 Cl and 1 O as neighbours. Some O and Cl have also changed sites. Its own record lists a doubt.", "r²SCAN+rVV10": 0.01, "HSE06-D3(BJ)": -0.06, "rev-vdW-DF2": 0.02, "RPBE": 0.07, "ωB97M-V": -0.01}, {"member": "2", "note": "[Hf with 1 Br] + HBr → [Hf with 2 Br] + HCl. It starts from a rebuilt surface, 0.76 eV below the prepared one in r²SCAN+rVV10, in which the Hf atom has already come out onto the surface, 3.2 Å from its site, and has 5 Cl and 1 O as neighbours. Some O and Cl have also changed sites. Its own record lists a doubt.", "r²SCAN+rVV10": 0.01, "HSE06-D3(BJ)": -0.04, "rev-vdW-DF2": 0.02, "RPBE": 0.04, "ωB97M-V": 0.0}, {"member": "3", "note": "[Hf with 2 Br] + HBr → [Hf with 3 Br] + HCl. It starts from a rebuilt surface, 0.76 eV below the prepared one in r²SCAN+rVV10, in which the Hf atom has already come out onto the surface, 3.2 Å from its site, and has 5 Cl and 1 O as neighbours. Some O and Cl have also changed sites. Its own record lists a doubt.", "r²SCAN+rVV10": 0.03, "HSE06-D3(BJ)": -0.02, "rev-vdW-DF2": 0.03, "RPBE": 0.06, "ωB97M-V": 0.03}, {"member": "4", "note": "[Hf with 3 Br] + HBr → [Hf with 4 Br] + HCl. It starts from a rebuilt surface, 0.76 eV below the prepared one in r²SCAN+rVV10, in which the Hf atom has already come out onto the surface, 3.2 Å from its site, and has 5 Cl and 1 O as neighbours. Some O and Cl have also changed sites. Its own record lists a doubt.", "r²SCAN+rVV10": 0.04, "HSE06-D3(BJ)": -0.03, "rev-vdW-DF2": 0.07, "RPBE": 0.11, "ωB97M-V": 0.03}], "agreement": {"margin": 0.03, "all methods but RPBE": {"on_each_member's_sign": {"agree": 0, "disagree": 0, "too_close_to_tell": 4}, "on_each_pair's_order": {"agree": 0, "disagree": 0, "too_close_to_tell": 6}}, "all methods": {"on_each_member's_sign": {"agree": 0, "disagree": 2, "too_close_to_tell": 2}, "on_each_pair's_order": {"agree": 0, "disagree": 0, "too_close_to_tell": 6}}, "HSE06-D3(BJ) against r²SCAN+rVV10": {"on_each_member's_sign": {"agree": 0, "disagree": 0, "too_close_to_tell": 4}, "on_each_pair's_order": {"agree": 0, "disagree": 0, "too_close_to_tell": 6}, "mean_difference": -0.06, "mean_absolute_difference_as_percent_of_the_mean_size": null, "mean_absolute_difference_in_changes_between_members_as_percent_of_their_mean_size": null}, "rev-vdW-DF2 against r²SCAN+rVV10": {"on_each_member's_sign": {"agree": 1, "disagree": 0, "too_close_to_tell": 3}, "on_each_pair's_order": {"agree": 0, "disagree": 0, "too_close_to_tell": 6}, "mean_difference": 0.0125, "mean_absolute_difference_as_percent_of_the_mean_size": null, "mean_absolute_difference_in_changes_between_members_as_percent_of_their_mean_size": null}, "ωB97M-V against r²SCAN+rVV10": {"on_each_member's_sign": {"agree": 0, "disagree": 0, "too_close_to_tell": 4}, "on_each_pair's_order": {"agree": 0, "disagree": 0, "too_close_to_tell": 6}, "mean_difference": -0.01, "mean_absolute_difference_as_percent_of_the_mean_size": null, "mean_absolute_difference_in_changes_between_members_as_percent_of_their_mean_size": null}, "RPBE against r²SCAN+rVV10": {"on_each_member's_sign": {"agree": 1, "disagree": 0, "too_close_to_tell": 3}, "on_each_pair's_order": {"agree": 0, "disagree": 0, "too_close_to_tell": 6}, "mean_difference": 0.0475, "mean_absolute_difference_as_percent_of_the_mean_size": null, "mean_absolute_difference_in_changes_between_members_as_percent_of_their_mean_size": null}}}, {"quantity": "the energy for the atom to leave with its ligands, in eV", "methods_and_checks": ["A model of a step in thermal atomic layer etching. Materials and reagents are varied systematically, so this pair needn't be a known or workable etch. Each value is the energy of its equation's right side less the left, so a large positive one is a very unfavourable step. What isn't in square brackets is a gas. Each gas is the one written molecule, though some would condense or form dimers, as those of Al and Ga do strongly. Plane-wave PAW DFT, with no zero-point terms. Learned potentials proposed the structures, r²SCAN+rVV10 converged them, and any other method is a single point on those. RPBE has no dispersion term, so can put a state that dispersion binds, as it does a large adsorbed molecule, far too high. This sort missed our check against the temperatures at which chlorosilanes and TiCl₄ begin to etch fluoride powders, which tests only an order. Over 17 cases, the energy of an atom's whole removal from one flat face in r²SCAN+rVV10 put 28 of 38 like pairs (74%) in the measured order, where the mark was 75% and chance gives 50%. Those cases rest on seven slabs, and no other ligand or sort of surface was tested. With two or more ligands on the atom, one search alone can miss a far lower form. "], "members": [{"member": "1", "note": "[Hf with 1 Br] → [vacancy] + HfCl₃Br. It starts from a rebuilt surface, 0.76 eV below the prepared one in r²SCAN+rVV10, in which the Hf atom has already come out onto the surface, 3.2 Å from its site, and has 5 Cl and 1 O as neighbours. Some O and Cl have also changed sites. Around the vacancy, 1 of the surface's own O has changed site. That state's energy includes this, on which the methods can differ much. Its own record lists a doubt.", "r²SCAN+rVV10": 2.27, "HSE06-D3(BJ)": 2.57, "rev-vdW-DF2": 1.83, "RPBE": -0.04, "ωB97M-V": 2.53}, {"member": "2", "note": "[Hf with 2 Br] → [vacancy] + HfCl₂Br₂. It starts from a rebuilt surface, 0.76 eV below the prepared one in r²SCAN+rVV10, in which the Hf atom has already come out onto the surface, 3.2 Å from its site, and has 5 Cl and 1 O as neighbours. Some O and Cl have also changed sites. Around the vacancy, 1 of the surface's own O has changed site. That state's energy includes this, on which the methods can differ much. Its own record lists a doubt.", "r²SCAN+rVV10": 2.26, "HSE06-D3(BJ)": 2.59, "rev-vdW-DF2": 1.83, "RPBE": -0.07, "ωB97M-V": 2.53}, {"member": "3", "note": "[Hf with 3 Br] → [vacancy] + HfClBr₃. It starts from a rebuilt surface, 0.76 eV below the prepared one in r²SCAN+rVV10, in which the Hf atom has already come out onto the surface, 3.2 Å from its site, and has 5 Cl and 1 O as neighbours. Some O and Cl have also changed sites. Around the vacancy, 1 of the surface's own O has changed site. That state's energy includes this, on which the methods can differ much. Its own record lists a doubt.", "r²SCAN+rVV10": 2.23, "HSE06-D3(BJ)": 2.6, "rev-vdW-DF2": 1.8, "ωB97M-V": 2.5}, {"member": "4", "note": "[Hf with 4 Br] → [vacancy] + HfBr₄. It starts from a rebuilt surface, 0.76 eV below the prepared one in r²SCAN+rVV10, in which the Hf atom has already come out onto the surface, 3.2 Å from its site, and has 5 Cl and 1 O as neighbours. Some O and Cl have also changed sites. Around the vacancy, 1 of the surface's own O has changed site. That state's energy includes this, on which the methods can differ much. Its own record lists a doubt.", "r²SCAN+rVV10": 2.18, "HSE06-D3(BJ)": 2.6, "rev-vdW-DF2": 1.75, "ωB97M-V": 2.47}]}, {"quantity": "the energy of the whole removal from this site, in eV", "methods_and_checks": ["A model of a step in thermal atomic layer etching. Materials and reagents are varied systematically, so this pair needn't be a known or workable etch. Each value is the energy of its equation's right side less the left, so a large positive one is a very unfavourable step. What isn't in square brackets is a gas. Each gas is the one written molecule, though some would condense or form dimers, as those of Al and Ga do strongly. Plane-wave PAW DFT, with no zero-point terms. Learned potentials proposed the structures, r²SCAN+rVV10 converged them, and any other method is a single point on those. RPBE has no dispersion term, so can put a state that dispersion binds, as it does a large adsorbed molecule, far too high. This sort missed our check against the temperatures at which chlorosilanes and TiCl₄ begin to etch fluoride powders, which tests only an order. Over 17 cases, the energy of an atom's whole removal from one flat face in r²SCAN+rVV10 put 28 of 38 like pairs (74%) in the measured order, where the mark was 75% and chance gives 50%. Those cases rest on seven slabs, and no other ligand or sort of surface was tested. With two or more ligands on the atom, one search alone can miss a far lower form. "], "members": [{"member": "1", "note": "[surface] + HBr → [vacancy] + HfCl₃Br + HCl. It starts from a rebuilt surface, 0.76 eV below the prepared one in r²SCAN+rVV10, in which the Hf atom has already come out onto the surface, 3.2 Å from its site, and has 5 Cl and 1 O as neighbours. Some O and Cl have also changed sites. Around the vacancy, 1 of the surface's own O has changed site. That state's energy includes this, on which the methods can differ much. Its own record lists a doubt.", "r²SCAN+rVV10": 2.27, "HSE06-D3(BJ)": 2.51, "rev-vdW-DF2": 1.86, "RPBE": 0.03, "ωB97M-V": 2.52}, {"member": "2", "note": "[surface] + 2 HBr → [vacancy] + HfCl₂Br₂ + 2 HCl. It starts from a rebuilt surface, 0.76 eV below the prepared one in r²SCAN+rVV10, in which the Hf atom has already come out onto the surface, 3.2 Å from its site, and has 5 Cl and 1 O as neighbours. Some O and Cl have also changed sites. Around the vacancy, 1 of the surface's own O has changed site. That state's energy includes this, on which the methods can differ much. Its own record lists a doubt.", "r²SCAN+rVV10": 2.27, "HSE06-D3(BJ)": 2.49, "rev-vdW-DF2": 1.87, "RPBE": 0.04, "ωB97M-V": 2.52}, {"member": "3", "note": "[surface] + 3 HBr → [vacancy] + HfClBr₃ + 3 HCl. It starts from a rebuilt surface, 0.76 eV below the prepared one in r²SCAN+rVV10, in which the Hf atom has already come out onto the surface, 3.2 Å from its site, and has 5 Cl and 1 O as neighbours. Some O and Cl have also changed sites. Around the vacancy, 1 of the surface's own O has changed site. That state's energy includes this, on which the methods can differ much. Its own record lists a doubt.", "r²SCAN+rVV10": 2.27, "HSE06-D3(BJ)": 2.46, "rev-vdW-DF2": 1.87, "RPBE": 0.05, "ωB97M-V": 2.52}, {"member": "4", "note": "[surface] + 4 HBr → [vacancy] + HfBr₄ + 4 HCl. It starts from a rebuilt surface, 0.76 eV below the prepared one in r²SCAN+rVV10, in which the Hf atom has already come out onto the surface, 3.2 Å from its site, and has 5 Cl and 1 O as neighbours. Some O and Cl have also changed sites. Around the vacancy, 1 of the surface's own O has changed site. That state's energy includes this, on which the methods can differ much. Its own record lists a doubt.", "r²SCAN+rVV10": 2.27, "HSE06-D3(BJ)": 2.44, "rev-vdW-DF2": 1.88, "RPBE": 0.05, "ωB97M-V": 2.53}], "agreement": {"margin": 0.03, "all methods but RPBE": {"on_each_member's_sign": {"agree": 4, "disagree": 0}, "on_each_pair's_order": {"agree": 0, "disagree": 0, "too_close_to_tell": 6}}, "all methods": {"on_each_member's_sign": {"agree": 3, "disagree": 0, "too_close_to_tell": 1}, "on_each_pair's_order": {"agree": 0, "disagree": 0, "too_close_to_tell": 6}}, "HSE06-D3(BJ) against r²SCAN+rVV10": {"on_each_member's_sign": {"agree": 4, "disagree": 0}, "on_each_pair's_order": {"agree": 0, "disagree": 0, "too_close_to_tell": 6}, "mean_difference": 0.205, "mean_absolute_difference_as_percent_of_the_mean_size": 9.0, "mean_absolute_difference_in_changes_between_members_as_percent_of_their_mean_size": null}, "rev-vdW-DF2 against r²SCAN+rVV10": {"on_each_member's_sign": {"agree": 4, "disagree": 0}, "on_each_pair's_order": {"agree": 0, "disagree": 0, "too_close_to_tell": 6}, "mean_difference": -0.4, "mean_absolute_difference_as_percent_of_the_mean_size": 17.6, "mean_absolute_difference_in_changes_between_members_as_percent_of_their_mean_size": null}, "ωB97M-V against r²SCAN+rVV10": {"on_each_member's_sign": {"agree": 4, "disagree": 0}, "on_each_pair's_order": {"agree": 0, "disagree": 0, "too_close_to_tell": 6}, "mean_difference": 0.252, "mean_absolute_difference_as_percent_of_the_mean_size": 11.1, "mean_absolute_difference_in_changes_between_members_as_percent_of_their_mean_size": null}, "RPBE against r²SCAN+rVV10": {"on_each_member's_sign": {"agree": 3, "disagree": 0, "too_close_to_tell": 1}, "on_each_pair's_order": {"agree": 0, "disagree": 0, "too_close_to_tell": 6}, "mean_difference": -2.23, "mean_absolute_difference_as_percent_of_the_mean_size": 98.1, "mean_absolute_difference_in_changes_between_members_as_percent_of_their_mean_size": null}}}]}